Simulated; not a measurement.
{"formula": "YMn4Se8", "space_group": "R-3m", "property": "orbital make-up of the electronic states", "method": {"name": "r²SCAN, with Löwdin's projections of the states", "program": "our DFT code", "known_error": "In our tests on 61 crystals, our DFT code and VASP agreed within 0.05 eV on a centre and 1 point on a share nine times in ten, but another choice of orbitals often changes a share by 10 to 60% of itself, and typically moves a centre by 0.1 eV, or by 0.3 for an early metal's d and 0.7 for a metal's p."}, "notes": ["Our DFT code projects the states on free atoms' orbitals, made orthogonal by Löwdin's method, and our own script averages over energy, so counts and shares are approximate.", "A shell's centre is the mean energy of the middle 80% of its filled states, over all its element's atoms, and its marks are the means around their 10% and 90% points. Its count includes its share of the bonds, so a formally empty shell has one too.", "Energies are from the Fermi level, and states are counted down to −12 eV, or −17 for Y 4d and Se 4p. A shell may have gaps between its marks, so its centre is a mean and needn't be a level. Weight in a distant band can pull a mark far out, and the centre too.", "Densities of states are of both spins, and are converged to about 5%, except beside narrow peaks and in dips. Those at the Fermi level are averaged over about 0.1 eV, so beside a steep edge they take in its tail.", "The rest of the states lies in shells that aren't named, such as most elements' outer s, or in no orbital, as between the atoms. Most metals' empty p shells aren't projected on, so their neighbours' counts and shares take in part of that weight.", "The d shell of Y is wide enough to take in part of the neighbours' states, so its weight in the filled states and at the Fermi level can be too high.", "These states are calculated without spin–orbit coupling, which would split Se 4p.", "The remaining notes are on the crystal's structure and ground state.", "Without a U, r²SCAN can turn an insulating sulfide or selenide with moments into a metal, as r²SCAN did GaV₄S₈ in our tests, though most such metals had no gap in HSE06 either.", "r²SCAN can give a metal moments that are too large, or that the real one lacks, and can choose the wrong order."], "caution": "The crystal's structure or ground state is in some doubt; see the notes after the results.", "values": {"filled_shells": {"Y 4d": {"electrons_per_atom": 1.7, "centre_eV": null, "lower_mark_eV": null, "upper_mark_eV": -1.2}, "Mn 3d": {"electrons_per_atom": 5.3, "centre_eV": -3.56, "lower_mark_eV": -4.8, "upper_mark_eV": -1.9}, "Se 4p": {"electrons_per_atom": 4.7, "centre_eV": -3.06, "lower_mark_eV": -4.9, "upper_mark_eV": -1.1}}, "states_at_the_fermi_level_per_eV_per_atom": 0.36, "mean_states_per_eV_per_atom_in_ranges_from_the_fermi_level": {"−1.5 to 0 eV": 0.4, "−0.3 to 0 eV": 0.32, "0 to 0.3 eV": 0.36, "0 to 1.5 eV": 0.44}, "shares_at_the_fermi_level_percent": {"Se 4p": 66, "Mn 3d": 27, "Y 4d": 3, "the rest": 4}, "states_at_the_fermi_level_per_eV_per_atom_of_its_element": {"Y 4d": 0.14, "Mn 3d": 0.31, "Se 4p": 0.38}}, "structure": {"cell": {"a": 7.434, "c": 19.845}, "sites": [["Y", "3a", 0, 0, 0], ["Mn", "3b", 0, 0, 0.5], ["Mn", "9d", 0.5, 0, 0.5], ["Se", "6c", 0, 0, 0.2348], ["Se", "18h", 0.1644, 0.8356, 0.0942]], "relaxed_in": "r²SCAN", "starting_structure": "a calculated one from the Alexandria database"}, "ground_state": {"method": "r²SCAN", "program": "our DFT code", "energy_above_hull_meV_per_atom": 62, "magnetic_order": "ferromagnetic"}, "notes_on_the_results": {"notes": ["Part of Y 4d lies far down, among the s bands, which pull its lower mark down to −13.0 eV, and can pull its centre too, which comes out at −4.27 eV, so neither is given as a value.", "Within 1.5 eV of the Fermi level the density of states, per eV and atom and averaged over about 0.1 eV, is highest (0.64) at +1.40 eV. Within 1.5 eV of the Fermi level it is lowest (0.30) at −0.15 eV.", "The remaining notes are on the crystal's structure and ground state.", "The Mn ions lie on a symmetry axis and, by a rough count from the net moment, may have their d level partly filled, and no run started from a Jahn–Teller distortion that alternates from ion to ion. So r²SCAN could have missed a gap that needs such a distortion, or an order of the orbitals or charges."]}, "run_times": {"this_property": ["Our DFT code, r²SCAN single point with density of states (13 atoms, 6×6×6 k-mesh, 11×11×11 k-mesh for the density of states, spin-polarised): 58 s on 16 vCPUs (AMD EPYC)."]}}